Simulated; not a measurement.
{"formula": "KCdZnF6", "space_group": "P312", "property": "band gap", "method": {"name": "HSE06, without phonons or spin–orbit coupling", "program": "The DFT code, with its own PAW data", "known_error": "We have no test on such magnets, and in our tests on 44 magnetic insulators of 3d metals HSE06 missed the measured gap by 0.7 eV on average."}, "notes": ["The remaining notes are on the crystal's structure and ground state.", "Without a U, r²SCAN can turn an insulating oxide or halide with moments into a metal.", "r²SCAN can give a metal moments that are too large, or that the real one lacks, and can choose the wrong order."], "caution": "The crystal's structure or ground state is in some doubt; see the notes after the results.", "structure": {"cell": {"a": 5.587, "c": 5.516}, "sites": [["K", "1a", 0, 0, 0], ["Cd", "1d", "1/3", "2/3", 0.5], ["Zn", "1f", "2/3", "1/3", 0.5], ["F", "6l", 0.392, 0.0328, 0.7004]], "relaxed_in": "r²SCAN", "starting_structure": "a calculated one from the Alexandria database"}, "values": {"band_gap_eV": 0.63, "gap_type": null, "least_direct_gap_eV": null, "sizes_of_the_largest_moments_within_atomic_spheres_μB": {"Zn": 0.28, "F": 0.12}}, "ground_state": {"method": "r²SCAN", "program": "dft", "energy_above_hull_meV_per_atom": 78, "band_gap_eV": 0.0, "magnetic_order": "ferromagnetic", "kind_of_order_is_decided_in_this_method": false}, "notes_on_the_results": {"notes": ["By itself the majority spin has a gap of 7.26 eV, and the minority spin one of 0.63.", "The band edges were sought over the whole zone, but the least direct gap wasn't.", "HSE06's state is the lowest that the DFT code found in a search among other orbitals, spin states and valences, in the ground state's cell and magnetic order.", "It lies 17 meV per atom below the state that HSE06 reaches without a search, which has no gap.", "Its orbitals appear to be complex ones, which carry currents even without spin–orbit coupling, since the DFT code gave up the symmetry between k and −k for them.", "Exact exchange can favour those in a structure that is held symmetric, whereas a distortion might favour real orbitals, with another gap.", "The search can miss a lower state, and doesn't try orders of the charges or orbitals that need a larger cell.", "The gap is from a k-mesh of 125 points, and changes by under 1% on one of 343.", "The structure was relaxed as a metal's, since r²SCAN leaves it no gap.", "The remaining notes are on the crystal's structure and ground state.", "The magnetic order is undecided, since the lowest states are too close to rank with confidence.", "The Zn ions lie on a symmetry axis and, by a rough count from the net moment, may have their d level partly filled. Uniform strains that split it led to no clearly lower state, but no run started from a Jahn–Teller distortion that alternates from ion to ion. So r²SCAN could have missed a gap that needs such a distortion, or an order of the orbitals or charges."]}, "run_times": {"this_property": ["HSE06 single point (9 atoms, 5×5×5 k-mesh, spin-polarised): 69 s on 16 vCPUs (Intel Xeon).", "HSE06 search for a lower state of the electrons (9 atoms, 5×5×5 k-mesh, spin-polarised): 17 min on 16 vCPUs (Intel Xeon).", "HSE06 single point with a search for the band edges (9 atoms, 5×5×5 k-mesh, spin-polarised): 5.3 min on 16 vCPUs (Intel Xeon).", "HSE06 single point with a search for the band edges, on a denser k-mesh (9 atoms, 7×7×7 k-mesh, spin-polarised): 11 min on 16 vCPUs (Intel Xeon).", "Together these used 9.2 vCPU-hours."]}}